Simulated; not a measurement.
{"material": "Hf0.5Zr0.5O2 with La on 6.25% of the cation sites and Ta on 6.25% of the cation sites, as a (001) film at -2% biaxial strain", "series": ["Hf0.5Zr0.5O2 with 2 X on cation sites and 2 Ta on cation sites, in a cell of 32 formula units, as a (001) film at -2% strain: the element X changes", "Hf0.5Zr0.5O2 with 2 La on cation sites and 2 Ta on cation sites, in a cell of 32 formula units, as a (001) film: the strain changes", "Fluorite oxides with 2 La on cation sites and 2 Ta on cation sites, in a cell of 32 formula units, as a (001) film at -2% strain: the host changes"], "method": "Plane-wave PAW DFT in our DFT code, with static nuclei, in a neutral periodic cell of 32 formula units, Hf14Zr14La2Ta2O64. Structures were searched with the learned potential PET-MAD, which also proposed the steps, and relaxed on r²SCAN+rVV10's forces at the k-point (¼, ¼, ¼). Values in r²SCAN, PBEsol and LDA are each relaxed again in that functional, on its own lattice, and HSE06's are single points on the r²SCAN+rVV10 structures. Energies, gaps and charges are taken on four k-points that include Γ, after a search for lower electronic states, which also tries spin in the main method, and in the others if the gap is narrow. A gap is between the last filled and the first empty level there, a defect's included. The smooth cutoff is centred at 570 eV, or 510 eV in HSE06. The film is a bulk cell with no surfaces, whose plane is held at this strain from the same composition's stress-free polar phase (positive is tensile). It can stretch and shear out of that plane. The polar phase's long axis is a, its polar and spacer layers alternate along b, and its polar axis is c. Space groups are those of the pure oxides. Each phase was tested for a plateau by relaxing its atoms further, towards 0.001 eV/Å, and then its cell if they moved, and any fall of over 0.5 meV per formula unit was kept. The cations are in one fixed quasi-random arrangement. Coordinations are Hoppe's effective ones, with their weighted bond lengths. The search for the tetragonal phase leans against forms in which Hf and Zr lose their eighth bond, and of two searches for a sevenfold phase, one that keeps it whole is preferred to one that half collapses. Each rival phase is clamped to the same plane, in the lowest of the orientations that fit it best. The polar phase has the film's named orientation, and is listed again in its own lowest one, which is the fair match for its rivals. Lattices are in the first one's axes. The orientations that are tried follow the pure phase's shape and symmetry, so with dopants or vacancies an untried one can lie lower. The other methods keep the main one's orientations, which needn't be their lowest, as the functionals differ in how far they favour a denser one. A phase that wasn't found may last in an orientation that fits less well. Two cells' levels are lined up by the mean electrostatic potential at their O atoms. There is no vibrational, surface or interface energy.", "known_errors": ["The checks against measurements give mean differences, for r²SCAN+rVV10 unless another method is named. Our marks were set beforehand. A value's is in brackets, and changes between compositions or stresses have to be within 50% of their size, with 80% going the right way.", "The polar phase's lattice constants, against measured ones of HfO2 with Ce, Y or Zr and of ZrO2: 0.6% off on 16 values (mark 1%). This met our marks.", "The HSE06 gap, against a film of Hf0.5Zr0.5O2: 6% too high on 1 value (mark 10%). This met our marks.", "The tetragonal phase's energy over the monoclinic's at 0 K, against the heats of that change in hot HfO2 and ZrO2: 28% too high on 2 values (mark 30%); the change is 98% off. This missed our marks.", "Whether the dopants with which one lab found a high remanent polarisation (Y, La, Sr, Ba, Nd, Sm and Er) favour polar over monoclinic HfO2, at 6.25%, more than those with a low one (Al, Ga, In, Mg, Co and Ni): 42 of 42 pairs go the right way. This met our marks. The order within either group wasn't tested.", "Which way HfO2's phases move with more Y, Sr, Ba, Mg or Ce, against experiment: 5 of 6 go the right way. This met our marks. The wrong one is Mg's.", "Other dopants weren't checked, nor the effects of vacancies or strain.", "VASP's r²SCAN+rVV10 differs by 6% on 23 energies (of 36 meV per formula unit on average).", "In undoped crystals, on 33 energies (of 47 meV per formula unit on average), the differences from the RPA are 6% for r²SCAN+rVV10, 33% for r²SCAN, 13% for PBEsol, 35% for LDA and 50% for HSE06.", "A doped cell's stress-free phases are searched twice, the second time harder. So a lower form may remain.", "Another quasi-random arrangement of the dopants changed 84 energies between phases by 24% on average, and 28 meV per formula unit at most."], "energy_over_the_polar_phase_meV_per_formula_unit": {"monoclinic (P2₁/c)": {"r²SCAN+rVV10": -8.7, "r²SCAN": -26.7, "PBEsol": -25.1, "LDA": -9.5, "HSE06": -36.5, "methods_agree_on_the_sign": "yes"}, "antipolar orthorhombic (Pbca)": {"r²SCAN+rVV10": -45.3, "r²SCAN": -38.7, "PBEsol": -40.7, "LDA": -45.1, "HSE06": -41.2, "methods_agree_on_the_sign": "yes"}, "tetragonal (P4₂/nmc)": {"r²SCAN+rVV10": 12.4, "r²SCAN": 1.7, "PBEsol": 10.8, "LDA": -1.2, "HSE06": 10.9, "methods_agree_on_the_sign": "too close to tell"}, "best-oriented polar": {"r²SCAN+rVV10": -22.3, "r²SCAN": -20.3, "PBEsol": -21.4, "LDA": -23.0, "HSE06": -25.7, "methods_agree_on_the_sign": "yes"}}, "lowest_of_these": {"r²SCAN+rVV10": "antipolar", "r²SCAN": "antipolar", "PBEsol": "antipolar", "LDA": "antipolar", "HSE06": "antipolar"}, "changes": {"from": "Hf0.5Zr0.5O2 with La on 6.25% of the cation sites and Ta on 6.25% of the cation sites, as a (001) film at 0% biaxial strain", "the monoclinic (P2₁/c) phase's energy over that of the polar phase in the film's named orientation, in meV per formula unit": {"r²SCAN+rVV10": 6.4, "r²SCAN": 1.9, "PBEsol": 6.3, "LDA": 9.8, "HSE06": 0.0, "methods_agree_on_the_sign": "too close to tell"}, "the antipolar orthorhombic (Pbca) phase's energy over that of the polar phase in the film's named orientation, in meV per formula unit": {"r²SCAN+rVV10": -30.5, "r²SCAN": -29.0, "PBEsol": -29.0, "LDA": -30.7, "HSE06": -34.2, "methods_agree_on_the_sign": "yes"}, "the tetragonal (P4₂/nmc) phase's energy over that of the polar phase in the film's named orientation, in meV per formula unit": {"r²SCAN+rVV10": -17.0, "PBEsol": -17.9, "LDA": -26.3, "HSE06": -15.8, "methods_agree_on_the_sign": "yes among these, but there is no value in r²SCAN", "note": "In the other case the tetragonal cell has lost many of its eighth bonds. Its record lists a further doubt on this."}, "the best-oriented polar phase's energy over that of the polar phase in the film's named orientation, in meV per formula unit": {"r²SCAN+rVV10": -22.3, "r²SCAN": -20.3, "PBEsol": -21.4, "LDA": -23.0, "HSE06": -25.7, "methods_agree_on_the_sign": "yes"}, "the polar phase's gap, in eV": {"r²SCAN+rVV10": 0.0, "r²SCAN": -0.02, "PBEsol": -0.01, "LDA": -0.01, "HSE06": -0.01, "methods_agree_on_the_sign": "too close to tell"}, "the polar phase's last filled and first empty levels, in eV": {"HSE06": [0.06, 0.06]}}, "phases": {"polar orthorhombic (Pca2₁)": {"search": "PET-MAD relaxed 17 starts, of which 17 kept this phase, and r²SCAN+rVV10 refined 1.", "r²SCAN+rVV10": {"a_b_c_A": [5.167, 4.977, 5.171], "angles_deg": [89.3, 89.7, 90.0], "volume_per_cation_site_A3": 33.24, "by_element": {"La": {"coordination": 6.8, "bond_A": 2.351, "bader_charge_e": 2.14}, "Hf": {"coordination": 6.7, "bond_A": 2.12, "bader_charge_e": 2.72}, "Zr": {"coordination": 6.7, "bond_A": 2.132, "bader_charge_e": 2.68}, "Ta": {"coordination": 6.6, "bond_A": 2.036, "bader_charge_e": 3.03}, "O": {"coordination": 3.3, "bond_A": 2.122, "bader_charge_e": -1.34}}, "mean_anion_shifts_from_fluorite_A": {"tetragonal_along_a": 0.336, "polar_along_c": 0.292, "antipolar_along_c": 0.287}, "mean_stress_in_the_plane_GPa": -9.4, "rms_shift_from_the_pure_phase_A": 0.12}, "r²SCAN": {"a_b_c_A": [5.185, 4.987, 5.184], "angles_deg": [89.3, 89.7, 90.0]}, "PBEsol": {"a_b_c_A": [5.158, 4.97, 5.167], "angles_deg": [89.3, 89.7, 90.0]}, "LDA": {"a_b_c_A": [5.112, 4.934, 5.13], "angles_deg": [89.2, 89.7, 90.0]}, "gap_eV": {"r²SCAN+rVV10": 4.12, "r²SCAN": 4.12, "PBEsol": 3.61, "LDA": 3.6, "HSE06": 5.25}}, "monoclinic (P2₁/c)": {"search": "PET-MAD relaxed 20 starts, of which 20 kept this phase, and r²SCAN+rVV10 refined 4.", "r²SCAN+rVV10": {"a_b_c_A": [5.167, 4.977, 5.415], "angles_deg": [97.7, 89.8, 90.0], "volume_per_cation_site_A3": 34.49, "by_element": {"La": {"coordination": 6.5, "bond_A": 2.329, "bader_charge_e": 2.13}, "Hf": {"coordination": 6.5, "bond_A": 2.108, "bader_charge_e": 2.71}, "Zr": {"coordination": 6.6, "bond_A": 2.123, "bader_charge_e": 2.68}, "Ta": {"coordination": 6.3, "bond_A": 2.022, "bader_charge_e": 3.03}, "O": {"coordination": 3.3, "bond_A": 2.116, "bader_charge_e": -1.34}}, "mean_stress_in_the_plane_GPa": -9.1}, "r²SCAN": {"a_b_c_A": [5.185, 4.987, 5.442], "angles_deg": [97.8, 89.8, 90.0]}, "PBEsol": {"a_b_c_A": [5.158, 4.97, 5.415], "angles_deg": [98.1, 89.8, 90.0]}, "LDA": {"a_b_c_A": [5.112, 4.934, 5.332], "angles_deg": [98.0, 89.9, 90.0]}, "gap_eV": {"r²SCAN+rVV10": 4.05, "r²SCAN": 4.09, "PBEsol": 3.52, "LDA": 3.45, "HSE06": 5.16}, "last_filled_and_first_empty_levels'_shifts_from_the_polar_phase_eV": {"HSE06": [-0.08, -0.18]}}, "antipolar orthorhombic (Pbca)": {"search": "PET-MAD relaxed 19 starts, of which 19 kept this phase, and r²SCAN+rVV10 refined 1.", "r²SCAN+rVV10": {"a_b_c_A": [5.167, 4.977, 5.264], "angles_deg": [89.9, 90.1, 90.0], "volume_per_cation_site_A3": 33.84, "by_element": {"La": {"coordination": 6.9, "bond_A": 2.374, "bader_charge_e": 2.15}, "Hf": {"coordination": 6.8, "bond_A": 2.137, "bader_charge_e": 2.73}, "Zr": {"coordination": 6.7, "bond_A": 2.15, "bader_charge_e": 2.69}, "Ta": {"coordination": 6.7, "bond_A": 2.052, "bader_charge_e": 3.04}, "O": {"coordination": 3.3, "bond_A": 2.139, "bader_charge_e": -1.35}}, "mean_stress_in_the_plane_GPa": -0.1}, "r²SCAN": {"a_b_c_A": [5.185, 4.987, 5.274], "angles_deg": [89.9, 90.1, 90.0]}, "PBEsol": {"a_b_c_A": [5.158, 4.97, 5.257], "angles_deg": [89.9, 90.1, 90.0]}, "LDA": {"a_b_c_A": [5.112, 4.934, 5.217], "angles_deg": [89.9, 90.1, 90.0]}, "gap_eV": {"r²SCAN+rVV10": 4.0, "r²SCAN": 4.0, "PBEsol": 3.5, "LDA": 3.48, "HSE06": 5.13}, "last_filled_and_first_empty_levels'_shifts_from_the_polar_phase_eV": {"HSE06": [-0.07, -0.19]}}, "tetragonal (P4₂/nmc)": {"search": "PET-MAD relaxed 18 starts, of which 17 kept this phase, and r²SCAN+rVV10 refined 3.", "r²SCAN+rVV10": {"a_b_c_A": [5.167, 4.977, 5.235], "angles_deg": [90.3, 90.0, 90.0], "volume_per_cation_site_A3": 33.65, "by_element": {"La": {"coordination": 7.8, "bond_A": 2.407, "bader_charge_e": 2.15}, "Hf": {"coordination": 6.5, "bond_A": 2.127, "bader_charge_e": 2.73}, "Zr": {"coordination": 6.6, "bond_A": 2.147, "bader_charge_e": 2.69}, "Ta": {"coordination": 4.7, "bond_A": 1.942, "bader_charge_e": 2.99}, "O": {"coordination": 3.2, "bond_A": 2.134, "bader_charge_e": -1.35}}, "mean_stress_in_the_plane_GPa": -3.6, "rms_shift_from_the_pure_phase_A": 0.16, "share_of_Hf_and_Zr_with_eight_bonds_of_those_that_vacancies_allow": 1}, "r²SCAN": {"a_b_c_A": [5.185, 4.987, 5.359], "angles_deg": [93.1, 88.5, 90.0]}, "PBEsol": {"a_b_c_A": [5.158, 4.97, 5.212], "angles_deg": [90.2, 90.0, 90.0]}, "LDA": {"a_b_c_A": [5.112, 4.934, 5.149], "angles_deg": [90.2, 90.0, 90.0]}, "gap_eV": {"r²SCAN+rVV10": 4.3, "r²SCAN": 4.41, "PBEsol": 3.79, "LDA": 3.75, "HSE06": 5.45}, "last_filled_and_first_empty_levels'_shifts_from_the_polar_phase_eV": {"HSE06": [-0.14, 0.05]}}, "best-oriented polar": {"search": "PET-MAD relaxed 18 starts, of which 18 kept this phase, and r²SCAN+rVV10 refined 2.", "r²SCAN+rVV10": {"a_b_c_A": [5.167, 4.977, 5.294], "angles_deg": [90.0, 89.8, 90.0], "volume_per_cation_site_A3": 34.03, "by_element": {"La": {"coordination": 6.8, "bond_A": 2.366, "bader_charge_e": 2.15}, "Hf": {"coordination": 6.7, "bond_A": 2.132, "bader_charge_e": 2.73}, "Zr": {"coordination": 6.7, "bond_A": 2.145, "bader_charge_e": 2.69}, "Ta": {"coordination": 6.5, "bond_A": 2.043, "bader_charge_e": 3.03}, "O": {"coordination": 3.3, "bond_A": 2.135, "bader_charge_e": -1.35}}, "mean_stress_in_the_plane_GPa": -1.2}, "r²SCAN": {"a_b_c_A": [5.185, 4.987, 5.311], "angles_deg": [90.0, 89.8, 90.0]}, "PBEsol": {"a_b_c_A": [5.158, 4.97, 5.285], "angles_deg": [90.0, 89.7, 90.0]}, "LDA": {"a_b_c_A": [5.112, 4.934, 5.24], "angles_deg": [90.0, 89.7, 90.0]}, "gap_eV": {"r²SCAN+rVV10": 4.11, "r²SCAN": 4.13, "PBEsol": 3.61, "LDA": 3.59, "HSE06": 5.25}, "last_filled_and_first_empty_levels'_shifts_from_the_polar_phase_eV": {"HSE06": [-0.05, -0.06]}}, "non-polar orthorhombic (Pbcn)": {"not_found": "It wasn't found without stress, so it wasn't tried as a film."}}, "r²SCAN+rVV10_structure_of_the_polar_phase": {"cell_A": [[10.333, 0.0, 0.0], [0.0, 9.954, 0.0], [0.049, 0.127, 10.342]], "fractional_positions": {"La": "0.0064 0.0012 0.0054; 0.5082 0.4994 0.5033", "Hf": "0.0170 0.0092 0.5004; 0.9839 0.2414 0.7477; 0.0184 0.5092 0.5000; 0.9826 0.7389 0.2545; 0.2660 0.2368 0.4959; 0.2656 0.7456 0.5022; 0.4857 0.2394 0.2473; 0.4830 0.2374 0.7532; 0.5166 0.5084 0.0001; 0.4850 0.7416 0.2484; 0.7357 0.0110 0.7510; 0.7661 0.2464 0.0022; 0.7701 0.2384 0.5007; 0.7656 0.7391 0.9968", "Zr": "0.9857 0.2454 0.2544; 0.0135 0.5096 0.0000; 0.9818 0.7389 0.7443; 0.2375 0.0103 0.2507; 0.2337 0.0127 0.7477; 0.2641 0.2408 0.9973; 0.2345 0.5089 0.7524; 0.2697 0.7409 0.9966; 0.5176 0.0096 0.0011; 0.5155 0.0092 0.4982; 0.7357 0.0116 0.2511; 0.7345 0.5122 0.2481; 0.7358 0.5084 0.7519; 0.7656 0.7417 0.4990", "Ta": "0.2336 0.5125 0.2475; 0.4853 0.7437 0.7507", "O": "0.1364 0.1575 0.1346; 0.1217 0.1464 0.3779; 0.1292 0.1485 0.6229; 0.1283 0.1586 0.8669; 0.0696 0.4233 0.1916; 0.1916 0.4157 0.4229; 0.0691 0.4122 0.6803; 0.1871 0.4176 0.9367; 0.1378 0.6475 0.1298; 0.1183 0.6462 0.3753; 0.1340 0.6446 0.6226; 0.1179 0.6456 0.8747; 0.0750 0.9073 0.2085; 0.1887 0.9151 0.4420; 0.0684 0.9103 0.6791; 0.1967 0.9054 0.9206; 0.3828 0.1126 0.1237; 0.3708 0.0923 0.3742; 0.3811 0.1075 0.6237; 0.3708 0.1031 0.8749; 0.3136 0.3525 0.1865; 0.4295 0.3165 0.4186; 0.3238 0.3483 0.6674; 0.4321 0.3404 0.9314; 0.3797 0.5998 0.1274; 0.3532 0.6154 0.3635; 0.3789 0.6213 0.6405; 0.3739 0.6071 0.8757; 0.3254 0.8460 0.1688; 0.4388 0.8336 0.4326; 0.3254 0.8443 0.6822; 0.4442 0.8365 0.9216; 0.6318 0.1486 0.1243; 0.6196 0.1461 0.3733; 0.6315 0.1456 0.6261; 0.6161 0.1489 0.8773; 0.5651 0.4117 0.1807; 0.6970 0.4022 0.4190; 0.5712 0.4086 0.7090; 0.6867 0.4186 0.9415; 0.6274 0.6490 0.1216; 0.6277 0.6580 0.3674; 0.6299 0.6591 0.6372; 0.6158 0.6520 0.8741; 0.5693 0.9128 0.1839; 0.6863 0.9164 0.4369; 0.5636 0.9086 0.6907; 0.6895 0.9164 0.9344; 0.8728 0.1208 0.1379; 0.8716 0.1050 0.3792; 0.8838 0.1024 0.6262; 0.8572 0.1197 0.8674; 0.8257 0.3533 0.1728; 0.9428 0.3363 0.4370; 0.8183 0.3411 0.6760; 0.9396 0.3385 0.9307; 0.8831 0.6128 0.1233; 0.8723 0.6017 0.3749; 0.8809 0.6032 0.6213; 0.8671 0.5949 0.8751; 0.8253 0.8488 0.1687; 0.9340 0.8387 0.4306; 0.8157 0.8433 0.6769; 0.9255 0.8222 0.9129"}}, "notes_on_the_results": {"doubts": ["Of the Hf and Zr that could have eight bonds in the tetragonal cell, fewer keep them in r²SCAN (21%) than in r²SCAN+rVV10 (100%). So that cell has distorted there, and part of the difference between the functionals is one of structure."]}, "run_times": ["one phase's search with PET-MAD, and its r²SCAN+rVV10 relaxations in our DFT code, 10 runs (96 atoms): 121 to 1,197 s each on 8 vCPUs (AMD EPYC).", "tighter r²SCAN+rVV10 relaxations of the phases in our DFT code, 6 runs (96 atoms): 62 to 211 s each on 8 vCPUs (AMD EPYC 9755, Intel Xeon).", "one phase's r²SCAN+rVV10 relaxations in our DFT code as a clamped film, with starts and steps from PET-MAD, 5 runs (96 atoms): 122 to 462 s each on 8 vCPUs (AMD EPYC, AMD EPYC 9755, Intel Xeon, Intel Xeon Platinum 8488C).", "r²SCAN+rVV10 single points in our DFT code, with a search for lower electronic states and Bader charges (96 atoms): 2,095 s on 8 vCPUs (AMD EPYC 9755).", "the phases, bands and saddle relaxed again in r²SCAN, in our DFT code, with steps from PET-MAD (96 atoms): 2,021 s on 8 vCPUs (AMD EPYC 9755).", "tighter r²SCAN relaxations of the phases in our DFT code (96 atoms): 300 s on 8 vCPUs (AMD EPYC 9755).", "r²SCAN single points in our DFT code, with a search for lower electronic states (96 atoms): 939 s on 8 vCPUs (AMD EPYC 9755).", "the phases, bands and saddle relaxed again in PBEsol, in our DFT code, with steps from PET-MAD (96 atoms): 1,606 s on 8 vCPUs (AMD EPYC 9755).", "tighter PBEsol relaxations of the phases in our DFT code (96 atoms): 350 s on 8 vCPUs (AMD EPYC 9755).", "PBEsol single points in our DFT code, with a search for lower electronic states (96 atoms): 200 s on 8 vCPUs (AMD EPYC 9755).", "the phases, bands and saddle relaxed again in LDA, in our DFT code, with steps from PET-MAD (96 atoms): 1,548 s on 8 vCPUs (AMD EPYC 9755).", "tighter LDA relaxations of the phases in our DFT code (96 atoms): 262 s on 8 vCPUs (AMD EPYC 9755).", "LDA single points in our DFT code, with a search for lower electronic states (96 atoms): 212 s on 8 vCPUs (AMD EPYC 9755).", "HSE06 single points in our DFT code, with a search for lower electronic states (96 atoms): 79 s on one H100."]}